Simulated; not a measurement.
{"formula": "Bi2O3", "space_group": "P2_1/c", "property": "an insulator's quasiparticle gap, as photoemission measures it", "method": {"name": "G₀W₀, starting from the crystal as relaxed in r²SCAN", "program": "dft", "settings": {"start": "r²SCAN"}, "as_run": ["G₀W₀ from r²SCAN, by the DFT code, on the structure that r²SCAN relaxed in the DFT code, with the screening's full dependence on frequency and without spin–orbit coupling or phonons."], "by_quantity": ["band gap, least direct gap: G₀W₀ from r²SCAN"], "in_general": "One step of many-body perturbation theory corrects a starting functional's band edges for screened exchange and correlation. Excitons, phonons and spin–orbit coupling, which usually lower absorption edges, are left out. Started from r²SCAN it averaged 0.1 eV above 24 simple solids' measured gaps, and started from HSE06 0.3, scattering by 0.2. From r²SCAN, shallow filled d levels left gaps too narrow, by 1.4 eV in CuCl and 0.5 in ZnO, probably partly because our basis is incomplete. The DFT code calculates the quasiparticle levels. Our own scripts extrapolate them in plane waves and k-points, interpolate the corrections onto the crystal's denser bands, and for heavy atoms may estimate spin–orbit coupling from its effect in r²SCAN."}, "notes": ["G₀W₀ from r²SCAN, by the DFT code, on the structure that r²SCAN relaxed in the DFT code, with the screening's full dependence on frequency and without spin–orbit coupling or phonons."], "caution": "Some of these results are doubtful; see the notes after them.", "values": {"band_gap_by_G₀W₀_from_r²SCAN_in_eV": 3.58, "least_direct_gap_by_G₀W₀_from_r²SCAN_in_eV": 3.75, "excess_of_the_least_direct_gap_over_the_band_gap_by_G₀W₀_from_r²SCAN_in_eV": 0.17}, "structure": {"cell": {"a": 5.87, "b": 8.222, "c": 7.514, "beta": 112.94}, "sites": [["Bi", "4e", 0.0239, 0.1821, 0.3623], ["Bi", "4e", 0.4589, 0.5419, 0.723], ["O", "4e", 0.232, 0.5288, 0.9911], ["O", "4e", 0.2652, 0.5478, 0.3731], ["O", "4e", 0.277, 0.1963, 0.2084]], "relaxed_in": "r²SCAN", "starting_structure": "a measured one from the Crystallography Open Database"}, "notes_on_the_results": {"notes": ["Band gap by G₀W₀: 3.58 eV, indirect, from a point near k = (0.14, 0, −0.53) to Γ. The least direct gap is 3.75 eV, at a point near k = (0.26, 0, 0.28). Here k is in the reciprocal axes of the conventional cell.", "In r²SCAN, G₀W₀'s two edge states lie 2.76 eV apart. With bare exact exchange in place of r²SCAN's exchange and correlation they would lie 9.6 eV apart, so screening takes back 6.1 eV. The quasiparticles' weights Z are 0.76 at the top and 0.81 at the bottom.", "Convergence: 20 k-points, with the screening and the empty bands cut off at 100 eV, give an unconverged 3.24 eV. Extrapolating the mesh, from 8 and 20 points, changes that by −0.02 eV. Extrapolating the basis, by runs with harder PAW files and cutoffs of up to 260 eV on a coarser mesh, and by a remainder that is fitted to higher cutoffs in small cells, changes it by +0.37 eV. An edge lies between the mesh's points, where the correction is interpolated. The numerical error is about ±0.08 eV, mostly from the basis.", "Spin–orbit coupling narrows r²SCAN's gap by 0.28 eV. Its effect varies with k, and applied point by point it would leave G₀W₀ with about 3.27 eV."], "on_the_method": {"caveats": ["An edge lies between the mesh's points, where the correction is interpolated. The numerical error is about ±0.08 eV, mostly from the basis."], "uncertainty_of_the_calculation": {"band gap": "0.08 eV"}}}, "run_times": {"this_calculation": ["G₀W₀@r²SCAN quasiparticle energies with their ground state, 3 runs (20 atoms): from 47 s (2 k-points, 854 bands, 100 eV screening cutoff) to 5.5 min (8 k-points, 854 bands, 100 eV screening cutoff) on 4 vCPUs (AMD EPYC), summing to 8.1 min.", "G₀W₀@r²SCAN quasiparticle energies with their ground state, 3 runs (20 atoms): from 1.9 min (2 k-points, 1,735 bands, 165 eV screening cutoff) to 8.0 min (20 k-points, 854 bands, 100 eV screening cutoff) on 16 vCPUs (AMD EPYC), summing to 17 min.", "r²SCAN single point with band energies, 2 runs (20 atoms, 36 k-points): 9 s (bands at 4 k-points) and 10 s (bands at 8 k-points) on 4 vCPUs (AMD EPYC).", "r²SCAN+SOC single point with band energies (20 atoms, 36 k-points, with a search for the band edges over many further k-points): 11 min on 16 vCPUs (AMD EPYC).", "Together these used 8.1 vCPU-hours."]}}